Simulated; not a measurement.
{"formula": "LaMgAuGe2", "space_group": "I-4m2", "property": "orbital make-up of the electronic states", "method": {"name": "r²SCAN, with Löwdin's projections of the states", "program": "our DFT code", "known_error": "In our tests on 61 crystals, our DFT code and VASP agreed within 0.05 eV on a centre and 1 point on a share nine times in ten, but another choice of orbitals often changes a share by 10 to 60% of itself, and typically moves a centre by 0.1 eV, or by 0.3 for an early metal's d and 0.7 for a metal's p."}, "notes": ["Our DFT code projects the states on free atoms' orbitals, made orthogonal by Löwdin's method, and our own script averages over energy, so counts and shares are approximate.", "A shell's centre is the mean energy of the middle 80% of its filled states, over all its element's atoms, and its marks are the means around their 10% and 90% points. Its count includes its share of the bonds, so a formally empty shell has one too.", "Energies are from the Fermi level, and states are counted down to −12 eV, or −17 for La 5d, Ge 4s and Ge 4p. A shell may have gaps between its marks, so its centre is a mean and needn't be a level. Weight in a distant band can pull a mark far out, and the centre too.", "Densities of states are of both spins, and are converged to about 5%, except beside narrow peaks and in dips. Those at the Fermi level are averaged over about 0.1 eV, so beside a steep edge they take in its tail.", "The rest of the states lies in shells that aren't named, such as most elements' outer s, or in no orbital, as between the atoms. Most metals' empty p shells aren't projected on, so their neighbours' counts and shares take in part of that weight.", "The d shell of La is wide enough to take in part of the neighbours' states, so its weight in the filled states and at the Fermi level can be too high.", "The f shell of La is empty in the free atom, so its count is mixed in from other states, and its weight in the filled states and at the Fermi level depends much on the projection.", "These states are calculated without spin–orbit coupling, which would split Au 5d."], "values": {"filled_shells": {"La 5d": {"electrons_per_atom": 2.2, "centre_eV": -2.86, "lower_mark_eV": -8.3, "upper_mark_eV": -0.6}, "La 4f": {"electrons_per_atom": 0.2, "centre_eV": -1.75, "lower_mark_eV": -5.6, "upper_mark_eV": -0.1}, "Au 5d": {"electrons_per_atom": 9.6, "centre_eV": -5.48, "lower_mark_eV": -6.2, "upper_mark_eV": -3.8}, "Ge 4s": {"electrons_per_atom": 1.5, "centre_eV": -9.18, "lower_mark_eV": -10.9, "upper_mark_eV": -3.5}, "Ge 4p": {"electrons_per_atom": 3.3, "centre_eV": -3.37, "lower_mark_eV": -6.7, "upper_mark_eV": -1.2}}, "states_at_the_fermi_level_per_eV_per_atom": 0.52, "mean_states_per_eV_per_atom_in_ranges_from_the_fermi_level": {"−1.5 to 0 eV": 0.26, "−0.3 to 0 eV": 0.31, "0 to 0.3 eV": 0.56, "0 to 1.5 eV": 0.49}, "shares_at_the_fermi_level_percent": {"La 5d": 37, "Ge 4p": 28, "Ge 4s": 8, "La 4f": 7, "Au 5d": 6, "the rest": 14}, "states_at_the_fermi_level_per_eV_per_atom_of_its_element": {"La 5d": 0.96, "La 4f": 0.19, "Au 5d": 0.15, "Ge 4s": 0.1, "Ge 4p": 0.37}}, "structure": {"cell": {"a": 4.327, "c": 11.309}, "sites": [["La", "2a", 0, 0, 0], ["Mg", "2c", 0, 0.5, 0.25], ["Au", "2d", 0, 0.5, 0.75], ["Ge", "4e", 0, 0, 0.3899]], "relaxed_in": "r²SCAN", "starting_structure": "a calculated one from the Open Quantum Materials Database"}, "ground_state": {"method": "r²SCAN", "program": "our DFT code", "energy_above_hull_meV_per_atom": 20, "magnetic_order": "none"}, "notes_on_the_results": {"notes": ["Within 1.5 eV of the Fermi level the density of states, per eV and atom and averaged over about 0.1 eV, is highest (1.40) at the upper end of that range. Within 1.5 eV of the Fermi level it is lowest (0.17) at −0.45 eV."]}, "run_times": {"this_property": ["Our DFT code, r²SCAN single point with density of states (5 atoms, 9×9×9 k-mesh, 16×16×16 k-mesh for the density of states): 57 s on 4 vCPUs (AMD EPYC)."]}}